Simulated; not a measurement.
{"formula": "VPt2", "space_group": "Immm", "property": "shifts of the vibrations at Γ with pressure", "method": {"name": "harmonic modes at Γ, from force constants by displacements in r²SCAN, in cells with 2% less and more volume, with the shape and atoms relaxed, in the same magnetic order", "program": "The DFT code, with our own scripts for the modes and their slopes", "known_error": "In our only test on a metal, Sb, the slope was nearly twice the measured one, while in 14 insulators without moments, half of 62 measured slopes, all under 10 cm⁻¹ per GPa, were met within 0.4."}, "notes": ["A Grüneisen parameter is −d ln ν/d ln V, and a slope is that times the frequency over the bulk modulus, both at zero pressure and 0 K.", "In our tests, two codes' Grüneisen parameters differed by up to 0.15 for lines above 170 cm⁻¹, and mostly by up to 0.4 for those from 90 to 150, and none under 90 was compared. For a line near 90 cm⁻¹ that pressure softens fast, they were −5.9 and −4.4.", "The magnetic order lowers the symmetry, and so splits some lines. Their means are given.", "The k-points can move a metal's low modes far: in our tests a denser mesh raised one by half in one metal, and made a large imaginary one real in another.", "The values leave out spin–orbit coupling."], "caution": "Some of these results are doubtful; see the notes after them.", "structure": {"cell": {"a": 2.728, "b": 3.827, "c": 8.36}, "sites": [["V", "2a", 0, 0, 0], ["Pt", "4i", 0, 0, 0.3382]], "relaxed_in": "r²SCAN", "starting_structure": "a measured one from the Crystallography Open Database"}, "values": {"highest_mode_slope_cm-1_per_GPa": 2.4, "highest_mode_gruneisen_parameter": 2.48, "least_gruneisen_parameter_of_modes_from_50_cm-1": 2.3, "modes": [{"frequency_cm-1": 103, "symmetry": "B2g", "allowed_in": "Raman", "gruneisen_parameter": 2.4, "slope_cm-1_per_GPa": 1.0, "kinetic_energy_and_motion": "Pt 100%"}, {"frequency_cm-1": 146, "symmetry": "B3g", "allowed_in": "Raman", "gruneisen_parameter": 2.8, "slope_cm-1_per_GPa": 1.7, "kinetic_energy_and_motion": "Pt 100%"}, {"frequency_cm-1": 167, "symmetry": "B3u", "allowed_in": "infrared", "gruneisen_parameter": 2.3, "slope_cm-1_per_GPa": 1.6, "kinetic_energy_and_motion": "V 88%"}, {"frequency_cm-1": 176, "symmetry": "Ag", "allowed_in": "Raman", "gruneisen_parameter": 2.35, "slope_cm-1_per_GPa": 1.7, "kinetic_energy_and_motion": "Pt 100%"}, {"frequency_cm-1": 188, "symmetry": "B1u", "allowed_in": "infrared", "gruneisen_parameter": 2.87, "slope_cm-1_per_GPa": 2.3, "kinetic_energy_and_motion": "V 88%"}, {"frequency_cm-1": 228, "symmetry": "B2u", "allowed_in": "infrared", "gruneisen_parameter": 2.48, "slope_cm-1_per_GPa": 2.4, "kinetic_energy_and_motion": "V 88%"}], "bulk_modulus_GPa": 238, "percent_change_of_axes_for_1_percent_of_volume": {"a": 0.34, "b": 0.32, "c": 0.34}}, "ground_state": {"method": "r²SCAN", "program": "dft", "energy_above_hull_meV_per_atom": 0, "magnetic_order": "antiferromagnetic"}, "notes_on_the_results": {"notes": ["If it's really a metal, free electrons largely hide the infrared lines.", "A separate calculation of its harmonic spectrum, by frozen waves, found no imaginary mode at its own wavevectors.", "The remaining notes are on the crystal's structure and ground state.", "Only some starts reach its moments, and DFT often gives such a metal moments that the real one lacks, so this one's may not be real."]}, "run_times": {"this_property": ["r²SCAN relaxation in a fixed cell, 9 runs (6 atoms, 972 k-points, spin-polarised): from 35 s (1 step) to 67 s (3 steps) on 16 vCPUs, summing to 8.1 min.", "r²SCAN finite-difference Γ-point phonons with their ground state, 3 runs (6 atoms, 972 k-points, spin-polarised): 5.0 to 6.9 min each on 16 vCPUs (AMD EPYC), summing to 17 min.", "Together these used 6.7 vCPU-hours."]}}